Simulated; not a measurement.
{"title": "Selective deposition: MoO₂Cl₂ [dichlorodioxomolybdenum] on a layer of the inhibitor SiMe₃Cl [chlorotrimethylsilane] on amorphous Al₂O₃ with 7.2 OH per nm²", "layer": {"each_molecule_binds_by": "SiMe₃Cl + H* → SiC₃H₉* + HCl", "molecules_in_the_full_cell": 3, "molecules_per_nm2": 2.7, "note": "The layer is taken as given here, whether or not it would form and last at a process's temperature."}, "notation": "A star marks what is bound to the surface, and an inhibitor's group is written as its formula in square brackets.", "series": [{"series": "Selective deposition: MoO₂Cl₂ [dichlorodioxomolybdenum] on a layer of SiMe₃Cl [chlorotrimethylsilane] on each surface", "what_changes": "the surface"}, {"series": "Selective deposition: each precursor on a layer of SiMe₃Cl [chlorotrimethylsilane] on amorphous Al₂O₃ with 7.2 OH per nm²", "what_changes": "the precursor"}, {"series": "Selective deposition: MoO₂Cl₂ [dichlorodioxomolybdenum] on a layer of each inhibitor on amorphous Al₂O₃ with 7.2 OH per nm²", "what_changes": "the inhibitor"}], "method": {"slab": "The slab was cut from a glass that the learned potential PET-MAD-S 1.6 quenched from the melt, and that r²SCAN+rVV10 relaxed to zero stress. Its lower part is held, and carries three split water molecules. That potential placed the water, and annealed the slab, and r²SCAN+rVV10 then chose among several forms. Learned potentials proposed the layer's packing. For this record DFT relaxed all but the 52 held atoms of the slab's 147 (Al₃₆Si₃C₉H₃₈O₆₁), in a periodic cell of 10.36 by 10.70 Å at 90° (1.11 nm²) that is 30 Å high. Those atoms and that height are the full layer's.", "dft": "Plane-wave PAW DFT, with a cutoff of 540 eV (around which the plane waves fade out), the Γ point alone, Gaussian smearing of 0.01 eV and a dipole correction. Each gas is one molecule in a box, at the same cutoff. Structures were converged on r²SCAN+rVV10's own forces, to 0.05 eV/Å, or at worst 0.1, unless a doubt says otherwise, by our optimiser, in which a learned potential only chooses the next point. Each energy is then a single point with a search for lower electronic states, magnetic ones included. The values in HSE06-D3(BJ), optB88-vdW, rev-vdW-DF2 and ωB97M-V are such single points on r²SCAN+rVV10's structures, and not those methods' own minima or saddles.", "search": "The structures were proposed by the potential PET-MAD (PET-MAD-S 1.6, learned from r²SCAN without spin), with D3(BJ) added. For binding, the whole precursor was dropped on the layer from up to 32 starts, and the lowest were briefly annealed with the layer. A reaction's own start counts as bound too, unless the potential's way in to it has a hump that would hinder it. A lower start behind such a hump is noted, or listed as a reaction if it binds by over 1.8 eV. Each search's energies count from the lowest, in DFT, of a few forms of the layer alone, among them any lower one that it had itself made. These reactions were searched, unless a note says otherwise: up to three sorts with the face itself, at the roomiest places that the layer leaves, and the likeliest of a few sorts of attack on the inhibitor. For each, the precursor was lowered into the layer from up to 32 starts, held with its bonds half made, and annealed. The lowest structures were climbed to saddles, or scanned along those bonds. Where the top was low, the precursor was also drawn back out by stages, to look for a higher point on its way in. DFT then converged the best path's top and its products, but didn't follow the path between them. A saddle has a negative curvature in DFT along the reacting bonds, and may have soft unstable motions besides. Where none was reached, the top is a structure that springs held, without the springs' energy, which can lie above or below the true saddle. Where the way in has a top too, the values are for the one whose free energy at 500 K is estimated to be higher, and each rate takes whichever is higher by its own method and temperature. A second learned potential also annealed some of the best structures, and its structure is used where DFT found that clearly lower. A lower pose or path, or another reaction altogether, may exist.", "states": "All of these are r²SCAN+rVV10's, unless a key names another method. An atom's number is its place in the cell, and a bonded neighbour is any atom within about 1.3 times the sum of the covalent radii, which at a saddle can be a mere contact. Energies count from the surface before the step, with any arriving gas far away. A slab's gap and edges are those of the whole thin slab at its k-points, surface states and underside included, so they aren't the material's own. The dipole is the whole cell's, and is positive where its positive end is on top. The room above a site is the mean distance to the inhibitors' nearest heavy atom from points 1.5, 3 and 4.5 Å above it, each counted up to 6 Å. Positions are those of the precursor and the atoms that hold it, with the vacuum along +z.", "rates": "Rates are by transition-state theory, from each named method's energies on r²SCAN+rVV10's structures, with a value for each temperature. The spread is the range of the methods' logarithms. rev-vdW-DF2 and optB88-vdW are close kin, so their agreement shows little. Gases are ideal, with their translation, rigid rotation, symmetry number and spin. Calculated vibrations are r²SCAN+rVV10's harmonic ones, of the whole molecule and of the surface's light atoms that it engages. A small imaginary one counts as real, and any under 50 cm⁻¹ is raised to that. Estimated vibrations come from a rule of ours, which turns a gas's rigid motions into soft vibrations and is fitted to calculated ones, so their prefactors are only typical ones. On 919 calculated states, most of them outside that fit, it misses the free energy's thermal part by 12% on average (about 13-fold in a rate at 280 °C), and by far more with bulky ligands, so it's shifted to match a like calculated state where there is one. Every site is taken to cover 0.2 nm², to match the calculated one, to ignore its neighbours and to trap each molecule that strikes it while it's empty. Desorption follows from that by detailed balance. “At once” marks a constant over kT/h, about 10¹³ s⁻¹, where this theory fails and no spread is given. A reaction's rate is how fast an unreacted site is converted for good, if that were its only reaction. A product can fall back until its by-product leaves, or until a further step uses it up, which is assumed to take a second. Only the time that a site spends unreacted is counted, so a rate can exceed that step's. The rate includes the wait for a molecule, so it can't exceed the collisions, and methods that all reach that limit may still differ on the barrier. Tunnelling, other conformers and a weakly bound molecule's free gliding are left out, so the spread isn't the whole error. These are single steps on an ideal face, and not rates of growth."}, "known_errors": ["This method's transition states missed our check against measurements: r²SCAN+rVV10 put 18 of 19, mostly of small molecules on silicon and metals, lower against the gas than experiments do, and was off by 0.38 eV on average (76% of their mean size, or 3.7 decades in a rate at 250 °C), and rev-vdW-DF2 by 0.30 eV (59%). A second check judged r²SCAN+rVV10's mean errors by pass marks that we fixed beforehand. Its measurements are mostly of small molecules, and its desorptions mostly of weakly bound ones, near 200 K. The 55 free-energy barriers to desorption from metals were 22% off, mostly too high, which passes, but is no better than guessing one value for all (rev-vdW-DF2 was 30% off, mostly too low, and misses). Without Au and Ag r²SCAN+rVV10's error is 32%, which would miss. The 31 on bare oxides and graphite were 18% off, which passes (rev-vdW-DF2 was 29% off, and misses). The 20 prefactors of desorption were 1.5 decades off, mostly too high, which only just passes, but is no better than guessing one value for all. The 16 free-energy barriers to a first reaction on metals were 26% off, mostly too low, which misses (rev-vdW-DF2 was 26% off, mostly too low, and misses). The 14 free-energy barriers to a layer's decomposition on metals were 51% off, mostly too high, which misses, and is no better than guessing one value for all (rev-vdW-DF2 was 50% off, and misses). The worst was four times too high, in a perfect layer that left its fragments no free site, and 3 more layers gave no value. The 10 chances that a precursor reacts at a collision were 4.2 decades off, too high in 8, which misses, and is no better than guessing one value for all (rev-vdW-DF2 was 4.0 decades off, too high in 8, and misses). About half of those references are our estimates from the dose that saturates a face, whereas the calculation is for its best site. The 12 chances that H₂ or CH₄ reacts at a collision with a metal were 1.6 decades off, too high in 12, which passes (rev-vdW-DF2 was 1.0 decades off, too high in 10, and passes). The 43 full layers' densities were 27% off, which misses. On metals the outcome was right for 42 of 43 molecules that react on heating, and 18 of 27 that leave whole, which misses. Another 5 of its slowest cases hadn't ended. No rate was checked for a precursor of Mo, Ru or Hf, on a native oxide, or for any precursor on a layer.", "The layer is one packing in a small periodic cell, on an ideal slab, and a missing molecule repeats in every cell. A real layer has a range of gaps, and boundaries and dirt, and can spread aside to make room. A co-reactant can also change it, as by hydrolysing a silane's remaining ligands. So these numbers don't say whether a real film grows. No barrier in a layer has been checked against a measurement.", "Forty cases on layers were searched again, from another seed and with twice the effort. In r²SCAN+rVV10, 76 bound states moved by 0.06 eV on average (5% of the binding), and three were lower by 0.2 to 0.9 eV. 126 reactions' tops moved by 0.15 eV (13% of their mean distance from the gas's level): 12 were lower by 0.2 to 1.3 eV, and 14 higher by 0.2 to 1.0. So the fastest rate at 250 °C moved over a hundredfold on 17 of 75 faces. Both searches share their potentials and their rules for sites, and can miss the same path.", "Outside the rates, energies are electronic ones, extrapolated to no smearing, with no zero-point, thermal or entropy terms and no spin–orbit coupling. They hold for this slab and coverage, and the slab's size wasn't varied for this case.", "These are calculated steps on ideal slabs, and no forecast of whether or where a film grows, even where the methods agree. A rule that we built on such steps called 22 of 50 published cases of selective deposition rightly (44%), where always saying “no selectivity” gets 25.", "The Al₂O₃ slab isn't in its lowest form. The values here count from the slab as it was prepared, unless they say otherwise."], "doubts": ["This is one patch of 1.1 nm² of one glass, whose sites differ from each other and from other patches'."], "on_the_full_layer": {"the_layer_alone": {"room_above_the_roomiest_site_Å": 3.1, "gap_eV": {"r²SCAN+rVV10": 4.31, "HSE06-D3(BJ)": 5.2}, "band_edges_from_the_vacuum_eV": {"r²SCAN+rVV10": {"highest_filled": -6.35, "lowest_empty": -2.04}, "HSE06-D3(BJ)": {"highest_filled": -7.02, "lowest_empty": -1.82}}, "dipole_e_Å": -0.2}, "binding": {"value": {"quantity": "adsorption energy of the whole precursor, which is negative where it binds", "eV": {"r²SCAN+rVV10": -0.63, "HSE06-D3(BJ)": -0.73, "optB88-vdW": -0.71, "rev-vdW-DF2": -0.46, "ωB97M-V": -0.63}, "agreement": "The slab's 5 methods with dispersion agree on the sign, and span 0.27 eV, or 43% of r²SCAN+rVV10's value."}, "held_by": "bonding of its O to the face's Al and hydrogen bonding of its O to the face's H", "shortest_distances_Å": {"its O to the face's H": 2.13, "its O to the face's Al": 2.09}, "height_of_its_Mo_above_the_undisturbed_layer's_highest_heavy_atom_Å": -0.9, "bader_charge_of_the_bound_molecule_e": -0.03}, "reactions": [{"sort": "exchange of its Cl with the face's O–H", "equation": "O–H* + MoO₂Cl₂ → O–MoO₂Cl* + HCl"}, {"sort": "an attack across the Si–O bond that anchors the inhibitor", "equation": "O–[C₃H₉Si]* + MoO₂Cl₂ → O–MoOCl₂(O[C₃H₉Si])*", "outcome": "DFT converged a saddle, which in the learned potential leads from the whole precursor to the products. On the way in between the inhibitors, the potential found no hump that lay above both its own top of the reaction and a level 1.1 eV under the gas.", "values": [{"quantity": "energy of the saddle, from the layer and the gas apart", "eV": {"r²SCAN+rVV10": 0.83, "HSE06-D3(BJ)": 0.8, "optB88-vdW": 0.76, "rev-vdW-DF2": 0.95, "ωB97M-V": 0.85}, "agreement": "The slab's 5 methods with dispersion agree on the sign, and span 0.19 eV, or 23% of r²SCAN+rVV10's value."}, {"quantity": "barrier, from the bound precursor to the saddle", "eV": {"r²SCAN+rVV10": 1.46, "HSE06-D3(BJ)": 1.53, "optB88-vdW": 1.46, "rev-vdW-DF2": 1.41, "ωB97M-V": 1.48}, "agreement": "The slab's 5 methods with dispersion span 0.12 eV, or 8% of r²SCAN+rVV10's value."}, {"quantity": "reaction energy with all the products on the surface, from the layer and the gas apart", "eV": {"r²SCAN+rVV10": -0.49, "HSE06-D3(BJ)": -0.59, "optB88-vdW": -0.5, "rev-vdW-DF2": -0.3, "ωB97M-V": -0.46}, "agreement": "The slab's 5 methods with dispersion agree on the sign, and span 0.29 eV, or 59% of r²SCAN+rVV10's value."}], "states": [{"state": "the reaction's top", "energy_eV": 0.83, "lengths_Å": {"Si109–O149": 1.9, "Mo148–O105": 2.08, "Si109–O105": 1.95}, "height_of_its_Mo_above_the_undisturbed_layer's_highest_heavy_atom_Å": -0.8, "bonded_neighbours_Å": {"O105": "Al75 1.80, Si109 1.95, Mo148 2.08", "Si109": "C110 1.87, C114 1.89, C118 1.91, O149 1.90, O105 1.95", "Mo148": "O150 1.66, O149 1.77, O105 2.08, Cl151 2.28, Cl152 2.36", "O149": "Mo148 1.77, Si109 1.90"}, "bader_charges_e": {"O105": -1.48, "Si109": 3.02, "Mo148": 2.56, "O149": -1.07}, "gap_eV": {"r²SCAN+rVV10": 1.4, "HSE06-D3(BJ)": 2.36}, "dipole_e_Å": -0.28}, {"state": "the products on the surface", "energy_eV": -0.49, "lengths_Å": {"Si109–O149": 1.68, "Mo148–O105": 1.8, "Si109–O105": 3.44}, "height_of_its_Mo_above_the_undisturbed_layer's_highest_heavy_atom_Å": -1.1, "bonded_neighbours_Å": {"O105": "Al75 1.77, Mo148 1.80", "Si109": "O149 1.68, C118 1.86, C110 1.86, C114 1.87", "Mo148": "O150 1.66, O105 1.80, O149 1.84, Cl151 2.33, Cl152 2.50", "O149": "Si109 1.68, Mo148 1.84"}, "bader_charges_e": {"O105": -1.21, "Si109": 3.03, "Mo148": 2.65, "O149": -1.31}, "gap_eV": {"r²SCAN+rVV10": 2.08, "HSE06-D3(BJ)": 3.08}, "dipole_e_Å": -0.28}]}], "rates": {"celsius": [250, 400, 550], "gas_pressure_Pa": 10, "log10_collisions_with_a_site_per_second": [4.2, 4.2, 4.1], "the_whole_molecule": {"vibrations": "estimated", "entropy_of_adsorption_J_per_mol_K_at_400_C_and_1_bar": -198, "desorption": {"log10_rate_constant_per_second": {"r²SCAN+rVV10": [12.4, "at once", "at once"], "rev-vdW-DF2": ["at once", "at once", "at once"], "optB88-vdW": [11.6, 13.1, "at once"], "HSE06-D3(BJ)": [11.3, 12.9, "at once"], "ωB97M-V": [12.3, "at once", "at once"]}}, "log10_share_of_sites_taken_if_it_did_not_react": {"r²SCAN+rVV10": [-8.1, -9.5, -10.4], "rev-vdW-DF2": [-9.8, -10.8, -11.5], "optB88-vdW": [-7.4, -8.9, -9.9], "HSE06-D3(BJ)": [-7.1, -8.7, -9.8], "ωB97M-V": [-8.1, -9.5, -10.4], "spread": [2.7, 2.1, 1.7]}}, "reactions": [{"equation": "O–H* + MoO₂Cl₂ → O–MoO₂Cl* + HCl"}, {"equation": "O–[C₃H₉Si]* + MoO₂Cl₂ → O–MoOCl₂(O[C₃H₉Si])*, where the inhibitor's group is in square brackets", "note": "By r²SCAN+rVV10 at 400 °C its product mostly falls back, so its rate rests on the assumed further step, and would be higher if that is quicker.", "vibrations": "estimated", "over_its_transition_state_from_the_bound_molecule": {"log10_prefactor_per_second_at_400_C": 13.2, "log10_rate_constant_per_second": {"r²SCAN+rVV10": [-1.4, 1.9, 3.9], "rev-vdW-DF2": [-0.9, 2.2, 4.2], "optB88-vdW": [-1.4, 1.8, 3.9], "HSE06-D3(BJ)": [-2.1, 1.3, 3.5], "ωB97M-V": [-1.6, 1.7, 3.8], "spread": [1.2, 0.9, 0.7]}}, "log10_rate_per_site_per_second_if_it_were_the_only_reaction": {"r²SCAN+rVV10": [-9.8, -10.6, -11.3], "rev-vdW-DF2": [-11.4, -12.0, -12.4], "optB88-vdW": [-9.5, -10.5, -11.2], "HSE06-D3(BJ)": [-9.3, -9.9, -10.7], "ωB97M-V": [-10.0, -10.8, -11.5], "spread": [2.1, 2.1, 1.7]}}]}}, "on_the_layer_with_one_molecule_missing": {"the_layer_alone": {"room_above_the_roomiest_site_Å": 3.7, "gap_eV": {"r²SCAN+rVV10": 4.38, "HSE06-D3(BJ)": 5.28}, "band_edges_from_the_vacuum_eV": {"r²SCAN+rVV10": {"highest_filled": -6.55, "lowest_empty": -2.17}, "HSE06-D3(BJ)": {"highest_filled": -7.24, "lowest_empty": -1.96}}, "dipole_e_Å": -0.27}, "binding": {"value": {"quantity": "adsorption energy of the whole precursor, which is negative where it binds", "eV": {"r²SCAN+rVV10": -1.19, "HSE06-D3(BJ)": -1.21, "optB88-vdW": -1.17, "rev-vdW-DF2": -0.93, "ωB97M-V": -1.18}, "agreement": "The slab's 5 methods with dispersion agree on the sign, and span 0.28 eV, or 24% of r²SCAN+rVV10's value."}, "held_by": "bonding of its O to the face's Al and bonding of its Mo to the face's O", "shortest_distances_Å": {"its Mo to the face's O": 2.28, "its O to the face's Al": 2.02}, "height_of_its_Mo_above_the_undisturbed_layer's_highest_heavy_atom_Å": -1.4, "bader_charge_of_the_bound_molecule_e": -0.18}, "reactions": [{"sort": "exchange of its Cl with the face's O–H", "equation": "O–H* + MoO₂Cl₂ → O–MoO₂Cl* + HCl", "outcome": "DFT converged a saddle, which in the learned potential leads from the whole precursor to the products. On the way in between the inhibitors, the potential found no hump that lay above both its own top of the reaction and a level 1.1 eV under the gas.", "values": [{"quantity": "energy of the saddle, from the layer and the gas apart", "eV": {"r²SCAN+rVV10": -0.1, "HSE06-D3(BJ)": -0.22, "optB88-vdW": -0.09, "rev-vdW-DF2": 0.1, "ωB97M-V": 0.01}, "agreement": "The slab's 5 methods with dispersion disagree on the sign, and span 0.32 eV, or 320% of r²SCAN+rVV10's value."}, {"quantity": "barrier, from the bound precursor to the saddle", "eV": {"r²SCAN+rVV10": 1.09, "HSE06-D3(BJ)": 0.99, "optB88-vdW": 1.08, "rev-vdW-DF2": 1.03, "ωB97M-V": 1.19}, "agreement": "The slab's 5 methods with dispersion span 0.20 eV, or 18% of r²SCAN+rVV10's value."}, {"quantity": "reaction energy with all the products on the surface, from the layer and the gas apart", "eV": {"r²SCAN+rVV10": -0.66, "HSE06-D3(BJ)": -0.9, "optB88-vdW": -0.74, "rev-vdW-DF2": -0.48, "ωB97M-V": -0.71}, "agreement": "The slab's 5 methods with dispersion agree on the sign, and span 0.42 eV, or 64% of r²SCAN+rVV10's value."}, {"quantity": "reaction energy with its last product in the gas, from the layer and the gas apart", "eV": {"r²SCAN+rVV10": -0.27, "HSE06-D3(BJ)": -0.49, "optB88-vdW": -0.31, "rev-vdW-DF2": -0.13, "ωB97M-V": -0.34}, "agreement": "The slab's 5 methods with dispersion agree on the sign, and span 0.36 eV, or 133% of r²SCAN+rVV10's value."}], "states": [{"state": "the reaction's top", "energy_eV": -0.1, "lengths_Å": {"H104–Cl139": 1.44, "Mo136–O103": 1.93, "O103–H104": 1.38, "Mo136–Cl139": 2.85}, "height_of_its_Mo_above_the_undisturbed_layer's_highest_heavy_atom_Å": -0.8, "other_changes_among_the_surface's_own_bonds": "O69–H107 formed, and O79–H107 parted", "bonded_neighbours_Å": {"O103": "Al84 1.78, Mo136 1.93", "H104": "Cl139 1.44", "Mo136": "O137 1.68, O138 1.69, O103 1.93, Cl140 2.27, Cl139 2.85", "Cl139": "H104 1.44, Mo136 2.85"}, "bader_charges_e": {"O103": -1.33, "H104": 0.49, "Mo136": 2.56, "Cl139": -0.53}, "gap_eV": {"r²SCAN+rVV10": 2.76, "HSE06-D3(BJ)": 3.78}, "dipole_e_Å": -0.72}, {"state": "the products on the surface", "energy_eV": -0.66, "lengths_Å": {"H104–Cl139": 1.29, "Mo136–O103": 1.82, "O103–H104": 5.86, "Mo136–Cl139": 5.32}, "height_of_its_Mo_above_the_undisturbed_layer's_highest_heavy_atom_Å": -1.1, "other_changes_among_the_surface's_own_bonds": "O69–H107 formed, and O79–H107 parted", "bonded_neighbours_Å": {"O103": "Al84 1.75, Mo136 1.82", "H104": "Cl139 1.29", "Mo136": "O138 1.69, O137 1.70, O103 1.82, Cl140 2.27", "Cl139": "H104 1.29"}, "bader_charges_e": {"O103": -1.28, "H104": 0.33, "Mo136": 2.57, "Cl139": -0.34}, "gap_eV": {"r²SCAN+rVV10": 3.22, "HSE06-D3(BJ)": 4.2}, "dipole_e_Å": -0.69}, {"state": "the surface without what leaves", "energy_eV": -0.27, "lengths_Å": {"Mo136–O103": 1.82}, "height_of_its_Mo_above_the_undisturbed_layer's_highest_heavy_atom_Å": -1.2, "other_changes_among_the_surface's_own_bonds": "O69–H107 formed, and O79–H107 parted", "bonded_neighbours_Å": {"O103": "Al84 1.76, Mo136 1.82", "Mo136": "O138 1.69, O137 1.69, O103 1.82, Cl140 2.28"}, "bader_charges_e": {"O103": -1.28, "Mo136": 2.58}, "gap_eV": {"r²SCAN+rVV10": 3.17, "HSE06-D3(BJ)": 4.16}, "dipole_e_Å": -0.72}], "positions_Å": {"the reaction's top": "Al84 7.93 10.82 15.66; O103 7.99 9.99 17.24; H104 8.06 8.67 17.64; Mo136 6.76 10.37 18.67; O137 5.25 9.98 18.04; O138 6.78 12.06 18.66; Cl139 7.74 7.70 18.65; Cl140 6.74 9.95 20.90"}}, {"sort": "an attack across the Si–O bond that anchors the inhibitor", "equation": "O–[C₃H₉Si]* + MoO₂Cl₂ → O–MoO₂Cl* + [C₃H₉Si]Cl", "outcome": "DFT converged a saddle, which in the learned potential leads from the whole precursor to the products. On the way in between the inhibitors, the potential found no hump that lay above both its own top of the reaction and a level 1.1 eV under the gas.", "values": [{"quantity": "energy of the saddle, from the layer and the gas apart", "eV": {"r²SCAN+rVV10": 0.17, "HSE06-D3(BJ)": 0.09, "optB88-vdW": 0.11, "rev-vdW-DF2": 0.29, "ωB97M-V": 0.2}, "agreement": "The slab's 5 methods with dispersion agree on the sign, and span 0.20 eV, or 118% of r²SCAN+rVV10's value."}, {"quantity": "barrier, from the bound precursor to the saddle", "eV": {"r²SCAN+rVV10": 1.36, "HSE06-D3(BJ)": 1.3, "optB88-vdW": 1.28, "rev-vdW-DF2": 1.21, "ωB97M-V": 1.38}, "agreement": "The slab's 5 methods with dispersion span 0.17 eV, or 12% of r²SCAN+rVV10's value."}, {"quantity": "reaction energy with all the products on the surface, from the layer and the gas apart", "eV": {"r²SCAN+rVV10": -0.68, "HSE06-D3(BJ)": -0.83, "optB88-vdW": -0.73, "rev-vdW-DF2": -0.54, "ωB97M-V": -0.69}, "agreement": "The slab's 5 methods with dispersion agree on the sign, and span 0.29 eV, or 43% of r²SCAN+rVV10's value."}, {"quantity": "reaction energy with its last product in the gas, from the layer and the gas apart", "eV": {"r²SCAN+rVV10": -0.22, "HSE06-D3(BJ)": -0.23, "optB88-vdW": -0.06, "rev-vdW-DF2": -0.12, "ωB97M-V": -0.16}, "agreement": "The slab's 5 methods with dispersion agree on the sign, and span 0.17 eV, or 77% of r²SCAN+rVV10's value."}], "states": [{"state": "the reaction's top", "energy_eV": 0.17, "lengths_Å": {"Si110–Cl139": 2.4, "Mo136–O106": 1.96, "Si110–O106": 2.07, "Mo136–Cl139": 2.53}, "height_of_its_Mo_above_the_undisturbed_layer's_highest_heavy_atom_Å": -1.2, "bonded_neighbours_Å": {"O106": "Al75 1.82, Mo136 1.96, Si110 2.07", "Si110": "C115 1.86, C111 1.87, C119 1.89, O106 2.07, Cl139 2.40", "Mo136": "O137 1.67, O138 1.75, O106 1.96, Cl140 2.32, Cl139 2.53", "Cl139": "Si110 2.40, Mo136 2.53"}, "bader_charges_e": {"O106": -1.4, "Si110": 2.91, "Mo136": 2.6, "Cl139": -0.65}, "gap_eV": {"r²SCAN+rVV10": 2.31, "HSE06-D3(BJ)": 3.36}, "dipole_e_Å": -0.36}, {"state": "the products on the surface", "energy_eV": -0.68, "lengths_Å": {"Si110–Cl139": 2.08, "Mo136–O106": 1.81, "Si110–O106": 3.81, "Mo136–Cl139": 3.78}, "height_of_its_Mo_above_the_undisturbed_layer's_highest_heavy_atom_Å": -1.4, "bonded_neighbours_Å": {"O106": "Mo136 1.81, Al75 1.82", "Si110": "C111 1.86, C119 1.86, C115 1.87, Cl139 2.08", "Mo136": "O137 1.67, O138 1.77, O106 1.81, Cl140 2.26", "Cl139": "Si110 2.08"}, "bader_charges_e": {"O106": -1.2, "Si110": 2.95, "Mo136": 2.61, "Cl139": -0.8}, "gap_eV": {"r²SCAN+rVV10": 2.79, "HSE06-D3(BJ)": 3.79}, "dipole_e_Å": -0.49}, {"state": "the surface without what leaves", "energy_eV": -0.22, "lengths_Å": {"Mo136–O106": 1.8}, "height_of_its_Mo_above_the_undisturbed_layer's_highest_heavy_atom_Å": -1.5, "other_changes_among_the_surface's_own_bonds": "O70–Al84 formed", "bonded_neighbours_Å": {"O106": "Mo136 1.80, Al75 1.82", "Mo136": "O137 1.67, O138 1.77, O106 1.80, Cl140 2.26"}, "bader_charges_e": {"O106": -1.18, "Mo136": 2.62}, "gap_eV": {"r²SCAN+rVV10": 2.77, "HSE06-D3(BJ)": 3.77}, "dipole_e_Å": -0.52}]}], "rates": {"celsius": [250, 400, 550], "gas_pressure_Pa": 10, "log10_collisions_with_a_site_per_second": [4.2, 4.2, 4.1], "the_whole_molecule": {"vibrations": "estimated", "entropy_of_adsorption_J_per_mol_K_at_400_C_and_1_bar": -190, "desorption": {"log10_prefactor_per_second_at_400_C": 17.8, "arrhenius_activation_energy_eV_at_400_C": {"r²SCAN+rVV10": 1.17, "rev-vdW-DF2": 0.9, "optB88-vdW": 1.15, "HSE06-D3(BJ)": 1.18, "ωB97M-V": 1.16}, "log10_rate_constant_per_second": {"r²SCAN+rVV10": [6.6, 9.1, 10.7], "rev-vdW-DF2": [9.1, 11.1, 12.3], "optB88-vdW": [6.8, 9.3, 10.8], "HSE06-D3(BJ)": [6.4, 9.0, 10.6], "ωB97M-V": [6.7, 9.2, 10.8], "spread": [2.7, 2.1, 1.7]}}, "log10_share_of_sites_taken_if_it_did_not_react": {"r²SCAN+rVV10": [-2.4, -4.9, -6.6], "rev-vdW-DF2": [-4.9, -6.9, -8.2], "optB88-vdW": [-2.6, -5.1, -6.7], "HSE06-D3(BJ)": [-2.2, -4.8, -6.5], "ωB97M-V": [-2.5, -5.0, -6.6], "spread": [2.7, 2.1, 1.7]}}, "reactions": [{"equation": "O–H* + MoO₂Cl₂ → O–MoO₂Cl* + HCl", "vibrations": "calculated and estimated", "over_its_transition_state_from_the_bound_molecule": {"log10_prefactor_per_second_at_400_C": 13.2, "arrhenius_activation_energy_eV_at_400_C": {"r²SCAN+rVV10": 1.1, "rev-vdW-DF2": 1.03, "optB88-vdW": 1.09, "HSE06-D3(BJ)": 0.99, "ωB97M-V": 1.19}, "log10_rate_constant_per_second": {"r²SCAN+rVV10": [2.7, 5.0, 6.5], "rev-vdW-DF2": [3.3, 5.5, 6.9], "optB88-vdW": [2.8, 5.1, 6.6], "HSE06-D3(BJ)": [3.7, 5.8, 7.2], "ωB97M-V": [1.7, 4.3, 5.9], "spread": [2.0, 1.5, 1.3]}}, "log10_reverse_rate_constant_per_second": {"r²SCAN+rVV10": [7.4, 8.7, 9.5], "rev-vdW-DF2": [7.2, 8.5, 9.4], "optB88-vdW": [6.5, 8.0, 9.0], "HSE06-D3(BJ)": [6.3, 7.8, 8.8], "ωB97M-V": [5.9, 7.5, 8.6], "spread": [1.5, 1.2, 0.9]}, "desorption_of_its_by_product": {"log10_prefactor_per_second_at_400_C": 15.6, "arrhenius_activation_energy_eV_at_400_C": {"r²SCAN+rVV10": 0.35, "optB88-vdW": 0.39, "HSE06-D3(BJ)": 0.37}, "log10_rate_constant_per_second": {"r²SCAN+rVV10": [12.2, 13.0, "at once"], "rev-vdW-DF2": [12.6, "at once", "at once"], "optB88-vdW": [11.8, 12.7, 13.2], "HSE06-D3(BJ)": [12.1, 12.9, "at once"], "ωB97M-V": [12.5, "at once", "at once"], "spread": [0.8, null, null]}}, "log10_chance_that_a_colliding_molecule_reacts_before_it_leaves": {"r²SCAN+rVV10": [-3.9, -4.1, -4.2], "rev-vdW-DF2": [-5.9, -5.6, -5.4], "optB88-vdW": [-4.0, -4.2, -4.2], "HSE06-D3(BJ)": [-2.7, -3.2, -3.4], "ωB97M-V": [-4.9, -4.9, -4.8], "spread": [3.2, 2.4, 2.0]}, "log10_rate_per_site_per_second_if_it_were_the_only_reaction": {"r²SCAN+rVV10": [0.3, 0.1, -0.1], "rev-vdW-DF2": [-1.7, -1.5, -1.3], "optB88-vdW": [0.2, 0.0, -0.1], "HSE06-D3(BJ)": [1.5, 1.0, 0.7], "ωB97M-V": [-0.7, -0.7, -0.7], "spread": [3.2, 2.5, 2.0]}}, {"equation": "O–[C₃H₉Si]* + MoO₂Cl₂ → O–MoO₂Cl* + [C₃H₉Si]Cl, where the inhibitor's group is in square brackets", "vibrations": "calculated and estimated", "over_its_transition_state_from_the_bound_molecule": {"log10_prefactor_per_second_at_400_C": 12.2, "log10_rate_constant_per_second": {"r²SCAN+rVV10": [-2.0, 1.2, 3.2], "rev-vdW-DF2": [-0.5, 2.3, 4.1], "optB88-vdW": [-1.2, 1.8, 3.7], "HSE06-D3(BJ)": [-1.3, 1.7, 3.6], "ωB97M-V": [-2.2, 1.0, 3.1], "spread": [1.7, 1.3, 1.0]}}, "log10_rate_per_site_per_second_if_it_were_the_only_reaction": {"r²SCAN+rVV10": [-4.3, -3.8, -3.4], "rev-vdW-DF2": [-5.5, -4.7, -4.1], "optB88-vdW": [-3.7, -3.3, -3.0], "HSE06-D3(BJ)": [-3.6, -3.2, -2.9], "ωB97M-V": [-4.6, -4.0, -3.6], "spread": [1.9, 1.5, 1.2]}}]}}, "run_times": ["annealing of the layer with the learned potential PET-MAD and D3(BJ), 2 runs (135 to 147 atoms): 370 to 450 s each on 16 vCPUs (AMD EPYC).", "search for the precursor's poses on the layer with the learned potential PET-MAD and D3(BJ), 2 runs (140 to 152 atoms): 665 to 713 s each on 16 vCPUs (AMD EPYC).", "search for the precursor's reaction in the layer with the learned potential PET-MAD and D3(BJ), 4 runs (140 to 152 atoms): 2,477 to 2,947 s each on 16 vCPUs (AMD EPYC, Intel Xeon).", "r²SCAN+rVV10 relaxation of a molecule in the DFT code, with the learned potential PET-MAD choosing the steps, 3 runs (2 to 14 atoms): 15 to 23 s each on 8 vCPUs (AMD EPYC).", "r²SCAN+rVV10 single point of a molecule in the DFT code, with a search for lower electronic states, 3 runs (2 to 14 atoms): 16 to 176 s each on 8 vCPUs (AMD EPYC, Intel Xeon).", "r²SCAN+rVV10 relaxation, with the learned potential PET-MAD choosing the steps, 17 runs (126 to 152 atoms): 24 to 167 s each on 16 vCPUs (AMD EPYC, Intel Xeon).", "anneals by molecular dynamics, and relaxations with a learned potential, and not DFT, 7 runs (140 to 152 atoms): 58 to 76 s each on one shared H100.", "r²SCAN+rVV10 single point, with a search for lower electronic states, 15 runs (126 to 152 atoms): 57 to 673 s each on 16 vCPUs (AMD EPYC, Intel Xeon).", "r²SCAN+rVV10 search for a saddle in the DFT code, with the learned potential PET-MAD choosing the steps, 4 runs (140 to 152 atoms): 66 to 594 s each on 16 vCPUs (AMD EPYC, Intel Xeon).", "rev-vdW-DF2 single point, with a search for lower electronic states, 2 runs (135 to 147 atoms): 52 to 160 s each on 16 vCPUs (Intel Xeon).", "optB88-vdW single point, with a search for lower electronic states, 2 runs (135 to 147 atoms): 36 to 87 s each on 16 vCPUs (AMD EPYC).", "HSE06-D3(BJ) single point, with a search for lower electronic states, 2 runs (135 to 147 atoms): 17 s each on one H100.", "ωB97M-V single point, with a search for lower electronic states, 2 runs (135 to 147 atoms): 24 to 28 s each on one H100.", "rev-vdW-DF2 single point of a molecule in the DFT code, with a search for lower electronic states, 3 runs (2 to 14 atoms): 15 to 30 s each on 8 vCPUs (AMD EPYC).", "optB88-vdW single point of a molecule in the DFT code, with a search for lower electronic states, 3 runs (2 to 14 atoms): 11 to 30 s each on 8 vCPUs (AMD EPYC).", "HSE06-D3(BJ) single point of a molecule in the DFT code, with a search for lower electronic states, 3 runs (2 to 14 atoms): 14 to 36 s each on 8 vCPUs (AMD EPYC).", "ωB97M-V single point of a molecule in the DFT code, with a search for lower electronic states, 3 runs (2 to 14 atoms): 35 to 73 s each on 8 vCPUs (AMD EPYC).", "rev-vdW-DF2 single points on 6 structures in the DFT code, with a search for lower electronic states (152 atoms): 963 s on 16 vCPUs (Intel Xeon).", "optB88-vdW single points on 6 structures in the DFT code, with a search for lower electronic states (152 atoms): 226 s on 16 vCPUs (AMD EPYC).", "HSE06-D3(BJ) single points on 6 structures in the DFT code, with a search for lower electronic states (152 atoms): 84 s on one H100.", "ωB97M-V single points on 6 structures in the DFT code, with a search for lower electronic states (152 atoms): 173 s on one H100.", "r²SCAN+rVV10 force constants by finite differences in the DFT code, 6 runs (135 to 152 atoms): 237 to 1,908 s each on 16 vCPUs (AMD EPYC, Intel Xeon).", "r²SCAN+rVV10 force constants by finite differences in the DFT code (5 atoms): 143 s on 8 vCPUs (AMD EPYC).", "rev-vdW-DF2 single points on 7 structures in the DFT code, with a search for lower electronic states (140 atoms): 243 s on 16 vCPUs (AMD EPYC).", "optB88-vdW single points on 7 structures in the DFT code, with a search for lower electronic states (140 atoms): 289 s on 16 vCPUs (AMD EPYC).", "HSE06-D3(BJ) single points on 7 structures in the DFT code, with a search for lower electronic states (140 atoms): 99 s on one H100.", "ωB97M-V single points on 7 structures in the DFT code, with a search for lower electronic states (140 atoms): 176 s on one H100."]}